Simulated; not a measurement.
{"formula": "Li4I3Br", "space_group": "Pmn2_1", "property": "effective masses", "method": {"name": "r²SCAN+rVV10 without spin–orbit coupling or phonons, as the bare bands' conductivity masses, averaged over each edge's carriers at 300 K", "program": "The DFT code and BoltzTraP2 26.3.1", "known_error": "In our tests against HSE06 with spin–orbit coupling, r²SCAN's mean masses were 8% off for the electrons of 12 semiconductors and 13% off for the holes of nine, which were mostly too light."}, "notes": ["A carrier's mass is the harmonic mean over directions.", "The distance to the next band is the least at one k-point, among the states within 0.1 eV of the edge.", "Spin–orbit coupling on its heavy atoms can change the masses markedly.", "The remaining notes are on the crystal's structure and ground state.", "The gap of a halide in r²SCAN+rVV10 is typically 25 to 35% too narrow, by our tests.", "With spin–orbit coupling a gap in r²SCAN+rVV10 is usually too narrow, so it needn't be nearer the real one than the gap without."], "structure": {"cell": {"a": 8.819, "b": 7.637, "c": 7.138}, "sites": [["Li", "2a", 0, 0.1438, 0], ["Li", "2a", 0, 0.8281, 0.4668], ["Li", "4b", 0.2365, 0.6753, 0.0006], ["I", "2a", 0, 0.1602, 0.6139], ["I", "4b", 0.2491, 0.3315, 0.1146], ["Br", "2a", 0, 0.8305, 0.1135]], "relaxed_in": "r²SCAN+rVV10", "starting_structure": "a calculated one from the Alexandria database"}, "values": {"electron_mass_mₑ": 0.38, "electron_masses_by_direction_mₑ": {"along c": 0.37, "along b": 0.38, "along a": 0.38}, "electron_density_of_states_mass_mₑ": 0.37, "effective_density_of_conduction_states_at_300_K_per_cm3": 5.6e+18, "conduction_bottom_at": "Γ", "distance_to_the_next_conduction_band_eV": 0.83, "hole_mass_mₑ": 2.9, "hole_masses_by_direction_mₑ": {"along a": 2.2, "along c": 2.8, "along b": 4.5}, "hole_density_of_states_mass_mₑ": 5.7, "effective_density_of_valence_states_at_300_K_per_cm3": 3.4e+20, "valence_top_at": "Γ", "distance_to_the_next_valence_band_eV": 0.0}, "ground_state": {"method": "r²SCAN+rVV10", "program": "dft", "energy_above_hull_meV_per_atom": 7, "magnetic_order": "none"}, "run_times": {"this_property": ["r²SCAN+rVV10 single point with band energies, 6 runs (16 atoms, 24 k-points): from 12 s (bands at 30 k-points) to 76 s (bands at 320 k-points) on 16 vCPUs (Intel Xeon), summing to 3.8 min.", "r²SCAN+rVV10 single point with band energies (16 atoms, 24 k-points, bands at 1 k-point): 23 s on 4 vCPUs (Intel Xeon).", "BoltzTraP2, band interpolation and Boltzmann transport (16 atoms, 8 bands, 492 irreducible k-points): 9 s on 4 vCPUs (AMD EPYC).", "Together these used 63 vCPU-minutes."]}}